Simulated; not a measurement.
{"formula": "Te", "space_group": "C2/m", "property": "surface energy and work function", "of": {"face": "(1 1 0)", "terminations": ["Te, with Te at 1.16 Å and Te at 2.56 Å beneath it as cut", "Te, with Te at 1.40 Å beneath it as cut"]}, "method": {"name": "r²SCAN+rVV10 on a slab", "program": "dft", "known_error": "In our r²SCAN tests, work functions were 0.2 eV too low on average and up to 0.7 (37 faces of 16 crystals), and five elements' mean surface energies within 21% of measurement; compounds' are untested."}, "notes": ["The surface stress is rough: in our test on one face of a metal, it went from 0.8 to 1.9 N/m with the mesh and the thickness.", "The cut breaks 15.5 Te–Te (3.04 to 3.27 Å) bonds per nm², for the two new faces together.", "The slab's two sides differ, so its energy and stress are their means, and any pair of numbers is in the order of the terminations.", "The slab is bare and stoichiometric. A learned potential (PET-OMat) chose its cut and starting positions, from which r²SCAN+rVV10 relaxed it, with its middle held. A reconstruction may have been missed, and no other thickness was tried.", "The values leave out spin–orbit coupling."], "caution": "Some of these results are doubtful; see the notes after them.", "values": {"mean_surface_energy_J_per_m2": null, "work_function_eV": null, "mean_tensile_surface_stress_averaged_over_directions_N_per_m": 0.1, "outer_atoms_move_out_from_slab_middle_A": [{"Te": -0.08}, {"Te": -0.22}]}, "structure": {"cell": {"a": 7.538, "b": 4.272, "c": 5.968, "beta": 90.81}, "sites": [["Te", "2a", 0, 0, 0], ["Te", "4i", 0.3119, 0, 0.3381]], "relaxed_in": "r²SCAN+rVV10", "starting_structure": "a calculated one from the Materials Project", "slab": {"atoms": 12, "thickness_A": 14.9, "surface_cell": {"a": 4.33, "b": 5.97, "gamma": 90.7}}}, "ground_state": {"method": "r²SCAN+rVV10", "program": "dft", "energy_above_hull_meV_per_atom": 58, "magnetic_order": "none"}, "notes_on_the_results": {"notes": ["Relaxed in a learned potential, the crystal would itself distort in this face's cell. That may have lowered the surface energy by up to 0.08 J/m², so it isn't given as a value. The slab's free planes may have distorted too, so its other values are less sure.", "The crystal has next to no gap, but the slab has one of 0.55 eV, and its Fermi level is taken at the middle of that. So its levels are unreliable, and aren't given as values.", "The atoms of so soft a crystal can stay where the learned potential left them, with forces under the limit, so the outer atoms' moves are unsure.", "Another cut of this face, which the learned potential puts about as low or lower, wasn't calculated to the end or failed a check.", "The remaining notes are on the crystal's structure and ground state.", "The crystal lies 58 meV per atom above another structure of this formula, a measured one (COD 9008580) in space group P3_221, whose strongest bonds, judged by their lengths, form chains.", "Spin–orbit coupling takes the ground state's density of states at the Fermi level from 0.16 to 0.20 per eV per atom."]}, "run_times": {"this_property": ["The learned potential PET-OMat, first guess at the structure, which DFT may not use (3 atoms): 9 s on 4 vCPUs (AMD EPYC).", "The learned potential PET-OMat, screening and relaxations of candidate slabs, 3 runs (at most 112 atoms): from 27 s (1 face) to 95 s (13 faces) on 16 vCPUs (AMD EPYC), summing to 2.5 min.", "r²SCAN+rVV10 relaxation in a fixed cell, 5 runs (cell with vacuum): from 24 s to 45 s (both of those: 12 atoms, 63 k-points, 6 steps) on 16 vCPUs (AMD EPYC), summing to 2.7 min.", "r²SCAN+rVV10 single point, 9 runs: from 12 s (6 atoms, 1,144 k-points) to 41 s (24 atoms, 64 k-points, cell with vacuum) on 16 vCPUs (AMD EPYC), summing to 3.5 min.", "r²SCAN+rVV10 single point with band energies, 2 runs (12 atoms, 130 k-points, cell with vacuum): 28 s (bands at 33 k-points) and 53 s (bands at 46 k-points) on 16 vCPUs (AMD EPYC).", "Together these used 2.7 vCPU-hours.", "These runs were for 5 cuts of its faces together."]}}